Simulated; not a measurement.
{"formula": "HgCoBr4", "space_group": "P-42c", "property": "magnetic ground state among collinear orders", "method": {"name": "r²SCAN+U+rVV10 (U = 2.3 eV on Co)", "program": "dft", "known_error": "On oxides and halides with a U in our tests, it told rightly whether a magnet has a net moment or is an antiferromagnet in 158 of 184, missed measured ordered moments by 0.3 μB on average, and gave an order to 10 of 11 that really have none. Its competing phases and elements may have used any of our builds. Put on one zero, their energies agreed within 0.13 meV per atom in nine of ten, but about one magnetic run in fifty ended in another state."}, "notes": ["The moments are spins alone, and a site's is that within a sphere whose radius is about 0.4 of its atom's shortest bond.", "The values with spin–orbit coupling rest on a further run, with no atom moved and the spins started along c. All the others leave it out.", "In our tests on five chlorides and bromides, the gap in r²SCAN with a U was up to 1.5 eV too narrow."], "caution": "Some of these results are doubtful; see the notes after them.", "structure": {"cell": {"a": 5.78, "c": 11.129}, "sites": [["Hg", "2e", 0, 0, 0], ["Co", "2b", 0.5, 0, 0.25], ["Br", "8n", 0.2663, 0.2704, 0.6322]], "relaxed_in": "r²SCAN+U+rVV10 (U = 2.3 eV on Co)", "starting_structure": "a calculated one from the Alexandria database"}, "values": {"magnetic_order": "ferromagnetic", "kind_of_order_is_decided_in_this_method": false, "net_moment_μB_per_formula_unit": 3.0, "magnetisation_T": 0.19, "site_moments_μB": {"Co": 2.6, "Br": 0.04}, "with_spin_orbit": {"sizes_of_spin_moments_μB": {"Co": 2.6}, "net_spin_moment_μB_per_formula_unit": 3.0}, "without_it_on_the_same_k_points": {"sizes_of_spin_moments_μB": {"Co": 2.6}, "net_spin_moment_μB_per_formula_unit": 3.0}, "list_of_orders": [{"order": "spins opposed in half of the Co–Co pairs at 5.78 Å and half at 6.90 Å", "energy_meV_per_magnetic_atom": -0.7}, {"order": "spins opposed in all of the Co–Co pairs at 5.78 Å and half at 6.90 Å", "energy_meV_per_magnetic_atom": 0.0}, {"order": "spins opposed in none of the Co–Co pairs at 5.78 Å and half at 6.90 Å", "energy_meV_per_magnetic_atom": 0.0}, {"order": "parallel spins", "energy_meV_per_magnetic_atom": 0}]}, "ground_state": {"method": "r²SCAN+U+rVV10", "program": "dft", "energy_above_hull_meV_per_atom": 50}, "notes_on_the_results": {"notes": ["By their coarse meshes of k-points, the list's energies can be several meV off.", "The lowest orders that were compared lie within 1 meV per magnetic atom of each other, so in this method the crystal would order only below about 10 K, if at all, unless other pairs of spins couple more strongly.", "The magnetic order is undecided, since the lowest states are too close to rank with confidence. One of them has opposed spins and no net moment, and the values are for another.", "No state is clearly lower than this one, of those found from 11 collinear starts. The list's distances and energies, per Co, are from rougher runs with fewer k-points, on the structure relaxed from parallel spins. With the full k-points, and relaxed only where that promised a gain, the best other state lies 0.7 meV per Co lower. That is so slight that parallel spins are shown by convention. The gap depends on the order: in r²SCAN+U+rVV10 and on the same k-points, another state, with opposed spins and no net moment, has a gap that is 0.19 eV wider. The list leaves out further states, from 0.0 up.", "The electrons with a U may settle in several states, and this is the lowest that a search found in this cell."]}}